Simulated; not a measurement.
{"formula": "In2(O2)F6", "space_group": "Fmmm", "property": "phonon spectrum", "method": {"name": "harmonic phonons by finite displacements in r²SCAN+rVV10", "program": "Our DFT code for the forces and phonopy 4.13 for the interpolation, with our own scripts for the force constants and sums", "known_error": "In our tests of r²SCAN, 11 of 136 crystals with a measured structure had an imaginary mode, and in 7 crystals whose lowest mode was at 20i to 73i cm⁻¹, VASP's lay within 9 cm⁻¹ of it."}, "notes": ["The force constants are from frozen waves at 5 distinct wavevectors, on a superlattice that is at least 10 Å across.", "The LO–TO splitting is from Born charges and ε∞ found by perturbation theory in our DFT code with PBEsol, on the crystal as relaxed in PBEsol, so the longitudinal modes and the highest frequency are less sure than the rest.", "The zone's boundary is listed only where a wave doubles the cell.", "The dispersion's lines are in the reciprocal axes of the conventional cell, and run from Γ up to the wave that doubles the primitive cell. A point with * is interpolated, which is least sure for the lowest branches, and can make a real mode imaginary. At ζ = 0 the longitudinal modes have their shift for that direction.", "A negative frequency is an imaginary one.", "Wavevectors q are in the reciprocal axes of the conventional cell.", "The remaining notes are on the crystal's structure and ground state.", "Where the moments lie on non-metals, the gap in r²SCAN+rVV10 can be far narrower than a hybrid functional's.", "r²SCAN+rVV10 can choose the wrong magnetic order, or give one to a crystal that really has none."], "caution": "Some of these results are doubtful; see the notes after them.", "structure": {"cell": {"a": 6.527, "b": 8.291, "c": 12.473}, "sites": [["In", "8f", 0.25, 0.25, 0.25], ["O", "8g", 0.0923, 0, 0], ["F", "8d", 0.25, 0, 0.25], ["F", "16m", 0, 0.2431, 0.3545]], "relaxed_in": "r²SCAN+rVV10", "starting_structure": "a calculated one from the Alexandria database"}, "values": {"has_imaginary_modes": true, "most_imaginary_frequency_cm-1": -13, "most_imaginary_at": "q = (0, 0, 1)", "highest_frequency_cm-1": 1615, "optical_frequencies_at_gamma_cm-1": [27, 54, 75, 101, 114, 117, 128, 139, 146, 154, 155, 157, 193, 231, 235, 239, 324, 352, 372, 412, 416, 423, 445, 468, 544, 564, 1614], "frequencies_at_zone_boundary_cm-1": {"q = (0, 0, 1)": [-13, 21, 24, 30, 72, 81, 82, 88, 109, 132, 144, 144, 162, 164, 166, 190, 232, 235, 239, 324, 347, 374, 415, 423, 445, 456, 470, 544, 565, 1614], "q = (1/2, 1/2, 1/2)": [21, 34, 41, 79, 83, 106, 107, 114, 122, 130, 145, 156, 158, 170, 172, 184, 186, 236, 236, 366, 368, 394, 395, 412, 412, 464, 466, 571, 572, 1614], "q = (0, 1, 0)": [22, 28, 45, 45, 53, 60, 85, 96, 120, 129, 140, 146, 153, 159, 183, 184, 208, 253, 296, 323, 355, 407, 418, 421, 427, 467, 469, 540, 576, 1615], "q = (1, 0, 0)": [23, 38, 43, 45, 47, 60, 89, 98, 111, 132, 144, 144, 148, 153, 185, 189, 213, 254, 287, 324, 349, 418, 419, 421, 421, 468, 473, 540, 572, 1615]}, "dispersion_cm-1": {"(ζ, 0, 0)": {"ζ = 0": [0, 0, 0, 27, 54, 75, 101, 114, 128, 130, 146, 154, 155, 157, 163, 193, 231, 235, 239, 324, 352, 372, 412, 416, 445, 468, 520, 544, 564, 1614], "ζ = 1/3*": [-12, 23, 26, 66, 66, 94, 102, 103, 113, 127, 146, 147, 154, 172, 187, 194, 200, 217, 259, 351, 363, 376, 400, 400, 445, 464, 514, 542, 568, 1614], "ζ = 1/2*": [9, 22, 38, 58, 76, 83, 103, 114, 123, 126, 144, 146, 150, 166, 190, 194, 207, 207, 269, 363, 366, 382, 394, 395, 446, 458, 507, 541, 571, 1614], "ζ = 1": [23, 38, 43, 45, 47, 60, 89, 98, 111, 132, 144, 144, 148, 153, 185, 189, 213, 254, 287, 324, 349, 418, 419, 421, 421, 468, 473, 540, 572, 1615]}, "(0, ζ, 0)": {"ζ = 0": [0, 0, 0, 27, 54, 75, 104, 114, 117, 128, 139, 146, 154, 155, 157, 231, 235, 239, 245, 324, 352, 372, 412, 416, 423, 445, 468, 564, 621, 1614], "ζ = 1/2*": [24, 31, 33, 63, 80, 90, 99, 118, 120, 128, 138, 140, 146, 159, 167, 195, 212, 248, 261, 323, 354, 410, 415, 417, 423, 436, 468, 560, 601, 1614], "ζ = 1": [22, 28, 45, 45, 53, 60, 85, 96, 120, 129, 140, 146, 153, 159, 183, 184, 208, 253, 296, 323, 355, 407, 418, 421, 427, 467, 469, 540, 576, 1615]}, "(0, 0, ζ)": {"ζ = 0": [0, 0, 0, 27, 54, 75, 101, 114, 117, 128, 139, 146, 155, 157, 161, 193, 231, 235, 239, 324, 352, 372, 416, 423, 445, 448, 468, 544, 564, 1614], "ζ = 1/2*": [-9, 16, 20, 26, 62, 73, 95, 103, 112, 131, 141, 145, 159, 161, 162, 192, 232, 235, 239, 324, 349, 373, 416, 423, 445, 453, 469, 544, 565, 1614], "ζ = 1": [-13, 21, 24, 30, 72, 81, 82, 88, 109, 132, 144, 144, 162, 164, 166, 190, 232, 235, 239, 324, 347, 374, 415, 423, 445, 456, 470, 544, 565, 1614]}}, "density_of_states": {"bin_width_cm-1": 100, "percent_of_modes": [22, 32, 10, 10, 16, 7, 0, 0, 0, 0, 0, 0, 0, 0, 0, 0, 3], "percent_imaginary": 0.1}, "mean_frequency_cm-1": null, "zero_point_energy_meV_per_atom": null, "vibrational_entropy_J_per_K_mol_atoms": null, "isochoric_heat_capacity_J_per_K_mol_atoms": null}, "ground_state": {"method": "r²SCAN+rVV10", "program": "our DFT code", "energy_above_hull_meV_per_atom": 91, "magnetic_order": "ferromagnetic", "kind_of_order_is_decided_in_this_method": false}, "notes_on_the_results": {"notes": ["There are imaginary modes at 1 of the 5 wavevectors that were calculated. The lowest calculated mode is 13i cm⁻¹ at the zone-boundary point q = (0, 0, 1). It has 67% of its kinetic energy on In and 32% on F, and moves the atoms mostly along a. So the crystal would probably distort at 0 K, unless zero-point motion prevents it. Heat can make such a structure stable, which harmonic phonons can't show.", "The optical frequencies at Γ are without the shift of the longitudinal modes, which takes none above the highest.", "The sums over the modes don't count as values, since they need every mode to be real. With every imaginary mode taken as a real one of the same size, the sums over the zone give a mean frequency of 282 cm⁻¹, a zero-point energy of 52.5 meV per atom, and at 298 K an entropy of 30.3 and a heat capacity of 21.0 J/(K·mol of atoms). The lowest gap in the spectrum runs from 296 to 323 cm⁻¹.", "The forces are those of its calculated ferromagnetic order at 0 K.", "The remaining notes are on the crystal's structure and ground state.", "The magnetic order is undecided, since the lowest states are too close to rank with confidence."]}, "run_times": {"this_property": ["Our DFT code, r²SCAN+rVV10 single point (10 atoms, 128 k-points, spin-polarised): 45 s on 4 vCPUs (Intel Xeon).", "Our DFT code, r²SCAN+rVV10 single point, 48 runs (spin-polarised): from 7 s (10 atoms, 128 k-points) to 78 s (20 atoms, 64 k-points) on 16 vCPUs, summing to 21 min.", "Our DFT code, PBEsol single point (10 atoms, 63 k-points, spin-polarised): 7 s on 4 vCPUs (Intel Xeon).", "Our DFT code, PBEsol relaxation, 2 runs (10 atoms, spin-polarised): 17 s (48 k-points, 2 steps) and 61 s (63 k-points, 11 steps) on 4 vCPUs (Intel Xeon).", "Our DFT code, PBEsol relaxation (10 atoms, 189 k-points, spin-polarised, 2 steps): 8 s on 16 vCPUs (AMD EPYC).", "Our DFT code, PBEsol single point with band energies (10 atoms, 189 k-points, bands at 56 k-points, spin-polarised): 28 s on 16 vCPUs (Intel Xeon).", "Our DFT code, PBEsol single point with band energies (10 atoms, 189 k-points, bands at 8 k-points, spin-polarised): 19 s on 4 vCPUs (Intel Xeon).", "Our DFT code, PBEsol DFPT permittivity and Born charges with their ground state (10 atoms, 75 k-points, further k-points of its own for the field's response, spin-polarised): 20 s on 16 vCPUs (AMD EPYC).", "phonopy, phonon spectrum and thermal properties from given force constants (10 atoms): 3 s on 4 vCPUs (AMD EPYC).", "phonopy, phonon density of states from given force constants (10 atoms): 2 s on 4 vCPUs (AMD EPYC).", "phonopy, phonon dispersion from given force constants (10 atoms): 2 s on 4 vCPUs (AMD EPYC).", "Together these used 6.0 vCPU-hours."]}}